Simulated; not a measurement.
{"formula": "C4H10CoKN2O7", "space_group": "P2/c", "property": "band gap under pressure", "method": {"name": "r²SCAN+U+rVV10 (U = 2.3 eV on Co), from cells of slightly less and more volume with the shape and atoms relaxed, at 0 K", "program": "dft", "known_error": "In our tests of r²SCAN on nine mostly stiff crystals without moments, the gap's dE/d ln V was on average 1.0 eV from the measured one and its dE/dP 7 meV per GPa, though a soft crystal's error per GPa can be many times that."}, "notes": ["Its molecules, chains or layers are only weakly bound to one another, so the modulus, and any slope per GPa, is rough.", "The remaining notes are on the crystal's structure and ground state.", "In a compound of low-spin Fe, Co or Ni without moments, the gap in r²SCAN+U+rVV10 can be too wide as well as too narrow."], "caution": "Some of these results are doubtful; see the notes after them.", "structure": {"cell": {"a": 8.133, "b": 7.329, "c": 9.657, "beta": 124.13}, "sites": [["K", "2e", 0, 0.1784, 0.25], ["Co", "2f", 0.5, 0.0081, 0.25], ["C", "4g", 0.2052, 0.1524, 0.6248], ["C", "4g", 0.4809, 0.3757, 0.1638], ["O", "2e", 0, 0.5296, 0.25], ["O", "4g", 0.0426, 0.2332, 0.5528], ["O", "4g", 0.2666, 0.0348, 0.7472], ["O", "4g", 0.3328, 0.1707, 0.5844], ["N", "4g", 0.3814, 0.2005, 0.0835], ["H", "4g", 0.0157, 0.3893, 0.6782], ["H", "4g", 0.2326, 0.2085, 0.035], ["H", "4g", 0.3915, 0.1696, -0.0146], ["H", "4g", 0.3905, 0.4925, 0.0898], ["H", "4g", 0.3786, 0.3809, 0.3266]], "relaxed_in": "r²SCAN+U+rVV10 (U = 2.3 eV on Co)", "starting_structure": "a measured one from the Crystallography Open Database"}, "values": {"gap_slope_with_pressure_meV_per_GPa": -11.3, "gap_slope_with_log_volume_eV": 0.25, "least_direct_gap_slope_with_log_volume_eV": 0.25, "hydrostatic_bulk_modulus_GPa": 22.3}, "ground_state": {"method": "r²SCAN+U+rVV10", "program": "dft", "energy_above_hull_meV_per_atom": 80, "band_gap_eV": 3.87, "magnetic_order": "none"}, "notes_on_the_results": {"notes": ["With 2% less and more volume (steps of 0.02 in ln V), and the shape and atoms relaxed, the pressure changes by +0.48 and −0.42 GPa, which is a bulk modulus of 22.3 GPa. Each 1% of volume changes a by 0.49%, b by 0.38% and c by 0.29%, and the angles too.", "The r²SCAN+U+rVV10 gap changes by −6 meV when squeezed and by +4 meV when stretched, so dE/d ln V is 0.25 eV and dE/dP is −11.3 meV per GPa.", "The gap stays direct, so the least direct gap has nearly the same slope.", "Its elastic constants didn't settle whether the structure is mechanically stable, and these results are for it with its symmetry kept.", "A slope of under 1 eV in the volume is within the method's error, so even its sign is unsure.", "The remaining notes are on the crystal's structure and ground state.", "The lowest calculated mixture of competing phases rests on the fitted energy of Co, with which that metal's compounds are usually off by 0.1 eV for each of its atoms, and seldom by over 0.3. Alloys and other metal-rich compounds of Co are left out in r²SCAN+U+rVV10, and one of them might lower the mixture."]}, "run_times": {"this_property": ["r²SCAN+U+rVV10 relaxation in a fixed cell, 9 runs (50 atoms, 90 k-points): from 30 s (6 steps) to 96 s (4 steps) on 16 vCPUs, summing to 10 min.", "r²SCAN+U+rVV10 single point with band energies, 3 runs (50 atoms, 90 k-points, bands at 47 k-points): 13 to 49 s each on 16 vCPUs, summing to 93 s.", "Together these used 3.1 vCPU-hours."]}}